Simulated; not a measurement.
{"formula": "Rb2Tl2PbBr6", "space_group": "C2/m", "property": "electric field gradients and quadrupole couplings", "method": {"name": "r²SCAN+rVV10", "program": "dft", "known_error": "In our tests on 74 crystals, 83 quadrupole couplings of various elements lay typically 10% from the measured ones, and within 25% four times in five, though small ones can be far off."}, "notes": ["The gradients are for atoms at rest. Vzz is the tensor's principal value of largest size. A coupling is the size of eQVzz/h, for the isotope's tabulated quadrupole moment Q (Stone, IAEA, INDC(NDS)-0833, 2021). A site's number counts its element's sites in the structure's order.", "Spin–orbit coupling is left out, which can move the gradients at and beside Tl and Pb. In our tests it moved some heavy elements' by next to nothing, and Bi's in Bi₂Se₃ by over half.", "We haven't compared a gradient at Tl and Pb with measurement, so the known error doesn't cover it.", "The remaining notes are on the crystal's structure and ground state.", "Without spin–orbit coupling, the gap in r²SCAN+rVV10 of a halide of Tl or Pb is typically about 10% too narrow.", "With spin–orbit coupling a gap in r²SCAN+rVV10 is usually too narrow, so it needn't be nearer the real one than the gap without."], "caution": "Some of these results are doubtful; see the notes after them.", "structure": {"cell": {"a": 8.538, "b": 13.814, "c": 7.714, "beta": 110.26}, "sites": [["Rb", "4g", 0, 0.3422, 0], ["Tl", "4h", 0, 0.1807, 0.5], ["Pb", "2a", 0, 0, 0], ["Br", "4i", 0.2057, 0, 0.7475], ["Br", "8j", 0.2293, 0.1547, 0.2367]], "relaxed_in": "r²SCAN+rVV10", "starting_structure": "a calculated one from the Alexandria database"}, "values": {"sites": {"Rb": {"Vzz_1e21_V_per_m2": -1.78, "asymmetry": 0.96, "isotope": "87Rb", "quadrupole_coupling_size_MHz": 5.74, "highest_NQR_line_MHz": 3.28}, "Tl": {"Vzz_1e21_V_per_m2": 2.25, "asymmetry": 0.34}, "Pb": {"Vzz_1e21_V_per_m2": 0.43, "asymmetry": 0.55}, "Br1": {"Vzz_1e21_V_per_m2": 4.94, "asymmetry": 0.6, "Vzz_axis": "towards a neighbouring Pb", "isotope": "79Br", "quadrupole_coupling_size_MHz": 36.9, "highest_NQR_line_MHz": 19.5}, "Br2": {"Vzz_1e21_V_per_m2": 11.9, "asymmetry": 0.65, "Vzz_axis": "along its bonds to Pb and Tl", "isotope": "79Br", "quadrupole_coupling_size_MHz": 88.6, "highest_NQR_line_MHz": 47.3}}}, "ground_state": {"method": "r²SCAN+rVV10", "program": "dft", "energy_above_hull_meV_per_atom": 48, "magnetic_order": "none"}, "notes_on_the_results": {"notes": ["By Löwdin's projections, Br1's p orbital along the axis of Vzz holds 1.80 electrons, and the two across it 1.85 each on average; Br2's p orbital along the axis of Vzz holds 1.74 electrons, and the two across it 1.89 each on average. These counts move charge from anions to cations, so they compare only between sites with like neighbours, and to about 0.03 electron. In our tests an imbalance of under 0.2 electron followed the gradient poorly.", "Where the asymmetry is near 1, Vzz's sign and axis say little."]}, "run_times": {"this_property": ["r²SCAN+rVV10 single point with electric field gradients (11 atoms, 96 k-points): 12 s on 16 vCPUs (Intel Xeon).", "r²SCAN+rVV10 single point (11 atoms, 96 k-points): 13 s on 16 vCPUs (Intel Xeon).", "Together these used 6.7 vCPU-minutes."]}}